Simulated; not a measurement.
{"formula": "ScFe2RuC", "space_group": "P4/mmm", "property": "electric field gradients and quadrupole couplings", "method": {"name": "r²SCAN", "program": "dft", "known_error": "In our tests on 74 crystals, none a known magnet or with a U, 83 quadrupole couplings lay typically 10% from the measured ones, but small ones can be far off, and in four salts with nearly degenerate d orbitals Fe's Mössbauer splittings were mostly 1.6 to 3 times too large."}, "notes": ["The gradients are for atoms at rest. Vzz is the tensor's principal value of largest size. A coupling is the size of eQVzz/h, for the isotope's tabulated quadrupole moment Q (Stone, IAEA, INDC(NDS)-0833, 2021).", "The gradients are those of the magnetic state, whose order, uneven filling of the orbitals or slight distortion can give a site a gradient or an asymmetry that the structure's symmetry forbids. Where it makes a site's atoms differ, the largest is given. An NQR line leaves out the hyperfine field of that order, which would split it.", "The remaining notes are on the crystal's structure and ground state.", "r²SCAN puts the magnetic metals Cr, Fe and Co too low in energy beside many of their compounds, so one that has been made can seem unstable, most of all where that element is among its competing phases.", "r²SCAN can give a metal moments that are too large, or that the real one lacks, and can choose the wrong order."], "caution": "Some of these results are doubtful; see the notes after them.", "structure": {"cell": {"a": 3.914, "c": 4.056}, "sites": [["Sc", "1a", 0, 0, 0], ["Fe", "2e", 0, 0.5, 0.5], ["Ru", "1c", 0.5, 0.5, 0], ["C", "1d", 0.5, 0.5, 0.5]], "relaxed_in": "r²SCAN", "starting_structure": "a calculated one from the Alexandria database"}, "values": {"sites": {"Sc": {"Vzz_1e21_V_per_m2": 0.37, "asymmetry": 0.0, "Vzz_axis": "along c", "isotope": "45Sc", "quadrupole_coupling_size_MHz": 1.99, "highest_NQR_line_MHz": 0.427}, "Fe": {"Vzz_1e21_V_per_m2": -2.42, "asymmetry": 0.92}, "Ru": {"Vzz_1e21_V_per_m2": -10.6, "asymmetry": 0.0, "isotope": "101Ru", "quadrupole_coupling_size_MHz": 118, "highest_NQR_line_MHz": 35.4}, "C": {"Vzz_1e21_V_per_m2": -0.4, "asymmetry": 0.0}}}, "ground_state": {"method": "r²SCAN", "program": "dft", "energy_above_hull_meV_per_atom": 145, "magnetic_order": "antiferromagnetic"}, "notes_on_the_results": {"notes": ["At Fe, Ru and C, a coarser mesh of k-points may change the gradient by up to a quarter, or by 0.04 × 10²¹ V/m² where it is small.", "Where the asymmetry is near 1, Vzz's sign and axis say little."]}, "run_times": {"this_property": ["r²SCAN single point with electric field gradients, 2 runs (10 atoms, spin-polarised): 20 s (1,440 k-points) and 28 s (3,150 k-points) on 16 vCPUs (AMD EPYC)."]}}